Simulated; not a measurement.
{"formula": "BaCa2SnBr8", "space_group": "P2/m", "property": "spin–orbit splittings at the band edges", "method": {"name": "r²SCAN with spin–orbit coupling", "program": "dft", "known_error": "In our tests on 11 semiconductors with no atom heavier than tellurium, r²SCAN's split-off energies were typically 5% under the measured ones (in Carrier and Wei, arXiv:cond-mat/0403409), while its gaps are usually too narrow, and its spin splittings have had only one test against measurement (Sakano et al., arXiv:1205.3005)."}, "notes": ["The bands, and so the gap, were made self-consistent with spin–orbit coupling, with no atom moved.", "The crystal has an inversion, which with time reversal keeps every level twofold, so no band's spins are split.", "Coordinates of k are in the reciprocal axes of the conventional cell.", "The remaining notes are on the crystal's structure and ground state.", "The gap of a halide in r²SCAN+rVV10 is typically 25 to 35% too narrow, by our tests.", "With spin–orbit coupling a gap in r²SCAN+rVV10 is usually too narrow, so it needn't be nearer the real one than the gap without."], "structure": {"cell": {"a": 6.751, "b": 8.923, "c": 7.015, "beta": 90.38}, "sites": [["Ba", "1a", 0, 0, 0], ["Ca", "2l", 0.5, 0.2562, 0.5], ["Sn", "1b", 0, 0.5, 0], ["Br", "2m", 0.2662, 0, 0.6273], ["Br", "2n", 0.2567, 0.5, 0.6486], ["Br", "4o", 0.2649, 0.2666, 0.1563]], "relaxed_in": "r²SCAN+rVV10", "starting_structure": "a calculated one from the Alexandria database"}, "values": {"r²SCAN_gap_without_the_coupling_eV": 3.45, "r²SCAN_gap_with_the_coupling_eV": 3.35, "valence_top_at": "zone-boundary point k = (0.5, 0.5, 0)", "conduction_bottom_at": "zone-boundary point k = (0.5, 0, 0)", "valence_spin_splitting_meV": 0, "valence_spin_splitting_coefficient_α_eV_Å": 0, "conduction_spin_splitting_meV": 0, "conduction_spin_splitting_coefficient_α_eV_Å": 0}, "ground_state": {"method": "r²SCAN+rVV10", "program": "dft", "energy_above_hull_meV_per_atom": 63, "magnetic_order": "none"}, "notes_on_the_results": {"notes": ["Without the coupling, neither edge is a threefold level that lies clear of the other bands, so no split-off energy is given."]}, "run_times": {"this_property": ["r²SCAN single point, 2 runs (12 atoms): 8 s (24 k-points) and 20 s (96 k-points) on 4 vCPUs (Intel Xeon).", "r²SCAN single point with band energies (12 atoms, 24 k-points, bands at 71 k-points): 13 s on 16 vCPUs (Intel Xeon).", "r²SCAN single point with band energies (12 atoms, 24 k-points, bands at 23 k-points): 19 s on 4 vCPUs (Intel Xeon).", "r²SCAN+SOC single point with band energies (12 atoms, 24 k-points, with a search for the band edges over many further k-points): 15 s on 16 vCPUs (Intel Xeon).", "Together these used 11 vCPU-minutes."]}}